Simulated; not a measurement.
{"formula": "Cs2Hg3CdF12", "space_group": "R-3m", "property": "orbital make-up of the electronic states", "method": {"name": "r²SCAN, with Löwdin's projections of the states", "program": "our DFT code", "known_error": "In our tests on 61 crystals, our DFT code and VASP agreed within 0.05 eV on a centre and 1 point on a share nine times in ten, but another choice of orbitals often changes a share by 10 to 60% of itself, and typically moves a centre by 0.1 eV, or by 0.3 for an early metal's d and 0.7 for a metal's p."}, "notes": ["Our DFT code projects the states on free atoms' orbitals, made orthogonal by Löwdin's method, and our own script averages over energy, so counts and shares are approximate.", "A shell's centre is the mean energy of the middle 80% of its filled states, over all its element's atoms, and its marks are the means around their 10% and 90% points. Its count includes its share of the bonds, so a formally empty shell has one too.", "What a shell has below the lowest energy that is counted, as in the 2s bands of N, O and F, is left out, so its count can be short.", "In our tests against measurement (in arXiv:1505.05245 and arXiv:2007.11150), r²SCAN put the d states of Zn and Cd 1.6 to 3.2 eV too high.", "Energies are from the Fermi level, and states are counted down to −12 eV, or −17 for Cs 5p, Hg 5d and Cd 4d. A shell may have gaps between its marks, so its centre is a mean and needn't be a level. Weight in a distant band can pull a mark far out, and the centre too.", "Densities of states are of both spins, and are converged to about 5%, except beside narrow peaks and in dips. Those at the Fermi level are averaged over about 0.1 eV, so beside a steep edge they take in its tail.", "The empty d shell of Cs isn't projected on, though those of Ca, Sr and Ba are. So the other atoms' figures take in part of that weight, and can read up to about a fifth higher than they would beside one of those three.", "The rest of the states lies in shells that aren't named, such as most elements' outer s, or in no orbital, as between the atoms. Most metals' empty p shells aren't projected on, so their neighbours' counts and shares take in part of that weight.", "These states are calculated without spin–orbit coupling, which would split Cs 5p and Hg 5d.", "The remaining notes are on the crystal's structure and ground state.", "Without a U, r²SCAN can turn an insulating oxide or halide with moments into a metal.", "r²SCAN can give a metal moments that are too large, or that the real one lacks, and can choose the wrong order."], "caution": "The crystal's structure or ground state is in some doubt; see the notes after the results.", "structure": {"cell": {"a": 8.209, "c": 19.265}, "sites": [["Cs", "6c", 0, 0, 0.3438], ["Hg", "9d", 0.5, 0, 0.5], ["Cd", "3a", 0, 0, 0], ["F", "18h", 0.1258, 0.8742, 0.1983], ["F", "18h", 0.1331, 0.8669, 0.9424]], "relaxed_in": "r²SCAN", "starting_structure": "a calculated one from the Alexandria database"}, "values": {"filled_shells": {"Cs 5p": {"electrons_per_atom": 6.0, "centre_eV": -6.05, "lower_mark_eV": -6.2, "upper_mark_eV": -5.6}, "Hg 5d": {"electrons_per_atom": 9.7, "centre_eV": -4.68, "lower_mark_eV": -6.2, "upper_mark_eV": -1.4}, "Cd 4d": {"electrons_per_atom": 9.9, "centre_eV": -5.68, "lower_mark_eV": -6.6, "upper_mark_eV": -3.0}, "F 2p": {"electrons_per_atom": 5.7, "centre_eV": -2.65, "lower_mark_eV": -5.4, "upper_mark_eV": -1.2}}, "states_at_the_fermi_level_per_eV_per_atom": 0.23, "mean_states_per_eV_per_atom_in_ranges_from_the_fermi_level": {"−1.5 to 0 eV": 0.5, "−0.3 to 0 eV": 0.3, "0 to 0.3 eV": 0.31, "0 to 1.5 eV": 0.074}, "shares_at_the_fermi_level_percent": {"F 2p": 65, "Hg 5d": 32, "Cd 4d": 2, "the rest": 1}, "states_at_the_fermi_level_per_eV_per_atom_of_its_element": {"Hg 5d": 0.45, "Cd 4d": 0.077, "F 2p": 0.23}}, "ground_state": {"method": "r²SCAN", "program": "our DFT code", "energy_above_hull_meV_per_atom": 59, "magnetic_order": "antiferromagnetic", "kind_of_order_is_decided_in_this_method": false}, "notes_on_the_results": {"notes": ["Within 1.5 eV of the Fermi level the density of states, per eV and atom and averaged over about 0.1 eV, is highest (1.16) at −1.45 eV. It stays above half of that from −1.58 to −1.38 eV, which reaches beyond those 1.5 eV. Within 1.5 eV of the Fermi level it is lowest (0.000) at the upper end of that range.", "The remaining notes are on the crystal's structure and ground state.", "The magnetic order is undecided, since the lowest states are too close to rank with confidence.", "The ground state's Fermi level lies about 0.5 eV below a gap of about 2.4 eV, with 4 holes between them for every 36 atoms."]}, "run_times": {"this_property": ["Our DFT code, r²SCAN single point with density of states (36 atoms, 5×5×5 k-mesh, 10×10×10 k-mesh for the density of states, spin-polarised): 7.4 min on 16 vCPUs (Intel Xeon)."]}}